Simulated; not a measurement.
{"formula": "BaCaMnS3", "space_group": "Cmcm", "property": "Bader charges", "method": {"name": "r²SCAN+rVV10, with Bader's analysis of the density", "program": "our DFT code", "known_error": "In our tests on over 100 crystals, our DFT code's and VASP's mean charges of an element differed by 0.01 e in the median, and by about 0.3 e at most, in perchlorates, where our DFT code's match a calculation with all the electrons."}, "notes": ["A Bader charge is not an oxidation state: in a salt it's usually smaller, and in an alloy it also counts how the atoms share the space.", "Our own script averages the atoms' charges, and gives any maximum of the density on a bond between two like atoms of a non-metal or metalloid to those atoms.", "The remaining notes are on the crystal's structure and ground state.", "Without a U, the gap in r²SCAN+rVV10 of a compound with moments on an open d shell can be several times too narrow.", "r²SCAN+rVV10 can choose the wrong magnetic order, or give one to a crystal that really has none."], "values": {"mean_charges_e": {"Ba": 1.5, "Ca": 1.5, "Mn": 1.09, "S": -1.36}, "mean_basin_volumes_Å3": {"Ba": 26.8, "Ca": 12.9, "Mn": 13.1, "S": 31.6}}, "structure": {"cell": {"a": 4.116, "b": 13.625, "c": 10.521}, "sites": [["Ba", "4c", 0, 0.2537, 0.25], ["Ca", "4a", 0, 0, 0], ["Mn", "4c", 0, 0.5309, 0.25], ["S", "4c", 0, 0.9342, 0.25], ["S", "8f", 0, 0.3661, 0.5704]], "relaxed_in": "r²SCAN+rVV10", "starting_structure": "a calculated one from the Open Quantum Materials Database"}, "ground_state": {"method": "r²SCAN+rVV10", "program": "our DFT code", "energy_above_hull_meV_per_atom": 40, "magnetic_order": "antiferromagnetic"}, "run_times": {"this_property": ["Our DFT code, r²SCAN+rVV10 single point with Bader charges (24 atoms, 72 k-points, spin-polarised): 53 s on 16 vCPUs (AMD EPYC)."]}}